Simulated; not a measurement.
{"formula": "La8Au2In", "space_group": "C2/m", "property": "electric field gradients and quadrupole couplings", "method": {"name": "r²SCAN", "program": "dft", "known_error": "These runs use the DFT code's usual PAW data, as the ground state did."}, "notes": ["The gradients are for atoms at rest. Vzz is the tensor's principal value of largest size. A coupling is the size of eQVzz/h, for the isotope's tabulated quadrupole moment Q (Stone, IAEA, INDC(NDS)-0833, 2021). A site's number counts its element's sites in the structure's order.", "Spin–orbit coupling is left out, which can move the gradients at and beside Au and In. In our tests it moved some heavy elements' by next to nothing, and Bi's in Bi₂Se₃ by over half.", "At La1, La2, La3 and In, a coarser mesh of k-points may change the gradient by up to a quarter, or by 0.04 × 10²¹ V/m² where it is small.", "The gradients are those of the magnetic state, whose order, uneven filling of the orbitals or slight distortion can give a site a gradient or an asymmetry that the structure's symmetry forbids. Where it makes a site's atoms differ, the largest is given. An NQR line leaves out the hyperfine field of that order, which would split it."], "caution": "The crystal's structure or ground state is in some doubt; see the notes after the results.", "structure": {"cell": {"a": 9.228, "b": 14.529, "c": 5.669, "beta": 105.73}, "sites": [["La", "4g", 0, 0.2423, 0], ["La", "4i", 0.3912, 0, 0.1959], ["La", "8j", 0.1851, 0.1141, 0.5698], ["Au", "4h", 0, 0.3139, 0.5], ["In", "2a", 0, 0, 0]], "relaxed_in": "r²SCAN", "starting_structure": "a calculated one from the Alexandria database"}, "values": {"sites": {"La1": {"Vzz_1e21_V_per_m2": 9.37, "asymmetry": 0.09, "isotope": "139La", "quadrupole_coupling_size_MHz": 46.7, "highest_NQR_line_MHz": 9.99}, "La2": {"Vzz_1e21_V_per_m2": 17.7, "asymmetry": 0.06, "isotope": "139La", "quadrupole_coupling_size_MHz": 88.0, "highest_NQR_line_MHz": 18.8}, "La3": {"Vzz_1e21_V_per_m2": -5.84, "asymmetry": 0.35, "isotope": "139La", "quadrupole_coupling_size_MHz": 29.1, "highest_NQR_line_MHz": 6.15}, "Au": {"Vzz_1e21_V_per_m2": 26.6, "asymmetry": 0.3, "Vzz_axis": "at 21° to its shortest bond (to La)", "isotope": "197Au", "quadrupole_coupling_size_MHz": 351, "highest_NQR_line_MHz": 178}, "In": {"Vzz_1e21_V_per_m2": -0.83, "asymmetry": 0.37, "isotope": "115In", "quadrupole_coupling_size_MHz": 15.5, "highest_NQR_line_MHz": 2.56}}}, "ground_state": {"method": "r²SCAN", "program": "dft", "energy_above_hull_meV_per_atom": 97, "magnetic_order": "ferromagnetic", "kind_of_order_is_decided_in_this_method": false}, "notes_on_the_results": {"notes": ["By Löwdin's projections in the DFT code, Au's d orbitals hold 9.52 electrons, and dxy + dx²−y² − (dxz + dyz)/2 − dz² is +0.02, with z along the axis of Vzz. These counts move charge from anions to cations, so they compare only between sites with like neighbours, and to about 0.03 electron. A positive imbalance makes Vzz more positive, but uneven p orbitals, which aren't counted, often outweigh it.", "The gradient at Au is less sure than the known error says. Those of linear gold(I) were 11 to 38% too small, and those of square-planar gold(III) up to 1.9 mm/s off, most of all where the measured one is near zero.", "The remaining notes are on the crystal's structure and ground state.", "Another structure of this formula, one from Alexandria in space group C2/m too but with its atoms arranged differently, lies 68 meV per atom below the crystal.", "The magnetic order is undecided, since the lowest states are too close to rank with confidence. DFT often gives a metal weak moments that the real one lacks, so this one's may not be real."]}, "run_times": {"this_property": ["r²SCAN single point with electric field gradients (11 atoms, 588 k-points, spin-polarised): 8.9 min on 16 vCPUs (Intel Xeon).", "r²SCAN single point with electric field gradients on a coarser k-mesh as a check (11 atoms, 270 k-points, spin-polarised): 5.0 min on 16 vCPUs (Intel Xeon).", "r²SCAN single point (11 atoms, 288 k-points, spin-polarised): 6.0 min on 16 vCPUs (AMD EPYC).", "Together these used 5.3 vCPU-hours."]}}